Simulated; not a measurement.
{"formula": "CaPtSn2", "space_group": "Cmcm", "property": "electric field gradients and quadrupole couplings", "method": {"name": "r²SCAN", "program": "dft", "known_error": "These runs use's own PAW data, which differ from the ground state's."}, "notes": ["The gradients are for atoms at rest. Vzz is the tensor's principal value of largest size. A coupling is the size of eQVzz/h, for the isotope's tabulated quadrupole moment Q (Stone, IAEA, INDC(NDS)-0833, 2021).", "Spin–orbit coupling is left out, which can move the gradients at and beside Pt and Sn. In our tests it moved some heavy elements' by next to nothing, and Bi's in Bi₂Se₃ by over half.", "We haven't compared a gradient at Pt with measurement, so the known error doesn't cover it."], "caution": "Some of these results are doubtful; see the notes after them.", "structure": {"cell": {"a": 4.386, "b": 11.175, "c": 7.549}, "sites": [["Ca", "4c", 0, 0.0697, 0.25], ["Pt", "4c", 0, 0.7959, 0.25], ["Sn", "8f", 0, 0.3574, 0.0441]], "relaxed_in": "r²SCAN", "starting_structure": "a calculated one from the Open Quantum Materials Database"}, "values": {"sites": {"Ca": {"Vzz_1e21_V_per_m2": -2.21, "asymmetry": 0.87, "isotope": "43Ca", "quadrupole_coupling_size_MHz": 2.18, "highest_NQR_line_MHz": 0.43}, "Pt": {"Vzz_1e21_V_per_m2": -6.2, "asymmetry": 0.43, "Vzz_axis": "along a"}, "Sn": {"Vzz_1e21_V_per_m2": 12.9, "asymmetry": 0.51}}}, "ground_state": {"method": "r²SCAN", "program": "dft", "energy_above_hull_meV_per_atom": 7, "magnetic_order": "none"}, "notes_on_the_results": {"notes": ["By Löwdin's projections in the DFT code, Pt's d orbitals hold 9.07 electrons, and dxy + dx²−y² − (dxz + dyz)/2 − dz² is +0.01, with z along the axis of Vzz. These counts move charge from anions to cations, so they compare only between sites with like neighbours, and to about 0.03 electron. A positive imbalance makes Vzz more positive, but uneven p orbitals, which aren't counted, often outweigh it.", "The gradient at Pt is what is left of large parts that cancel.", "At Ca and Sn, a coarser mesh of k-points may change the gradient by up to a quarter, or by 0.04 × 10²¹ V/m² where it is small.", "Where the asymmetry is near 1, Vzz's sign and axis say little.", "The remaining notes are on the crystal's structure and ground state.", "Learned potentials relaxed some other structures of this formula and put them higher, and DFT didn't calculate them, so one may still be lower."]}, "run_times": {"this_property": ["r²SCAN single point with electric field gradients (8 atoms, 2,160 k-points): 1.8 min on 4 vCPUs (Intel Xeon).", "r²SCAN single point with electric field gradients on a coarser k-mesh as a check (8 atoms, 960 k-points): 1.7 min on 4 vCPUs (Intel Xeon).", "r²SCAN single point (8 atoms, 540 k-points): 38 s on 4 vCPUs (AMD EPYC).", "Together these used 16 vCPU-minutes."]}}